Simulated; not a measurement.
{"formula": "K2NbCl6", "space_group": "P4/mnc", "property": "dielectric response", "method": {"name": "PBEsol+U (U = 3.5 eV on Nb) perturbation theory, at 0 K, in its magnetic order and averaged over that order's domains", "program": "dft", "known_error": "In our tests of PBEsol on magnetic insulators, nearly all with a U, the electronic permittivity was typically 17% above the measured one (17 crystals, whose mean errors ran from 5 to 40%), and the static one typically 15% off, mostly too high, and at worst by about 43% (19, many measured at room temperature), but no tested crystal had a moment on a 4d or 5d metal."}, "notes": ["The indices and the reflectance, at normal incidence, hold well below the gap and above the vibrations, and the polarisability is by Clausius and Mossotti's relation. A single permittivity is a mean over directions, and the single index and the reflectance follow from the mean electronic permittivity. The principal indices are listed lowest first, and the birefringence is their spread.", "Tensors have x along a and y in the plane of a and b, and a Born tensor is that of the atom at its site's listed position, with a row for each direction of the field. An element's sites are numbered in the structure's order.", "The listed frequencies are harmonic, at Γ and transverse, with each degenerate set given once, and a negative one is imaginary. Stability away from Γ wasn't calculated.", "The remaining notes are on the crystal's structure and ground state.", "Without a U, the gap in r²SCAN+rVV10 of a compound with moments on an open d shell can be several times too narrow.", "r²SCAN+rVV10 can choose the wrong magnetic order, or give one to a crystal that really has none."], "caution": "Some of these results are doubtful; see the notes after them.", "structure": {"cell": {"a": 6.758, "c": 10.37}, "sites": [["K", "4d", 0, 0.5, 0.25], ["Nb", "2a", 0, 0, 0], ["Cl", "4e", 0, 0, 0.2363], ["Cl", "8h", 0.1974, 0.2962, 0]], "relaxed_in": "r²SCAN+rVV10", "starting_structure": "a calculated one from the Materials Project"}, "values": {"static_permittivity": 9.41, "electronic_permittivity": 3.16, "ionic_permittivity": 6.25, "refractive_index": 1.78, "principal_refractive_indices": [1.76, 1.787, 1.787], "birefringence": 0.027, "reflectance_below_the_gap": 0.078, "electronic_polarisability_Å3_per_formula_unit": 24.4, "static_permittivity_tensor": [[11.0, 0, 0], [0, 11.0, 0], [0, 0, 6.25]], "electronic_permittivity_tensor": [[3.19, 0, 0], [0, 3.19, 0], [0, 0, 3.1]], "born_charges_e": [{"site": "K", "mean": 1.25, "tensor": [[1.22, -0.07, 0], [-0.07, 1.22, 0], [0, 0, 1.31]]}, {"site": "Nb", "mean": 4.02, "tensor": [[4.25, -0.07, 0], [0.07, 4.25, 0], [0, 0, 3.55]]}, {"site": "Cl1", "mean": -1.06, "tensor": [[-0.71, -0.01, 0], [0.01, -0.71, 0], [0, 0, -1.77]]}, {"site": "Cl2", "mean": -1.1, "tensor": [[-0.95, -0.57, 0], [-0.54, -1.69, 0], [0, 0, -0.66]]}], "infrared_active_frequencies_cm-1": [35, 47, 78, 94, 96, 97, 147, 151, 159, 304, 316, 316], "permittivity_that_each_adds": [1.11, 2.29, 0.76, 0.7, 0.05, 0.09, 0.24, 0.12, 0.13, 0.22, 0.46, 0.07], "other_optical_frequencies_cm-1": [-9, 46, 49, 55, 65, 66, 66, 76, 82, 108, 123, 123, 137, 147, 160, 163, 164, 206, 237, 261, 278, 313, 323, 325], "highest_polar_longitudinal_frequency_cm-1": 356}, "ground_state": {"method": "r²SCAN+rVV10", "program": "dft", "energy_above_hull_meV_per_atom": 0, "magnetic_order": "ferromagnetic", "kind_of_order_is_decided_in_this_method": false}, "notes_on_the_results": {"notes": ["In r²SCAN+rVV10 the gap is under 0.3 eV, so the crystal was relaxed again in PBEsol+U, with a U of 3.5 eV on Nb. These results are for that crystal, and the structure that is given is the one from which it began. The new cell is 3.2% larger, and its gap on the k-mesh is 1.40 eV.", "The least direct gap is only 1.40 eV in PBEsol+U, whose gaps are usually too narrow, so the electronic permittivity and the figures that grow with it may be too large. In our tests r²SCAN's ε∞ was 7% above measurement in GaAs, but 29% in Cu₂O, whose band edge has d states.", "Of the 6.25 that the ions add to the mean permittivity, 2.29 comes from the vibration at 47 cm⁻¹ (kinetic energy 54% K, 34% Cl and 11% Nb), 1.11 from that at 35 cm⁻¹ (41% Cl, 32% K and 27% Nb) and 0.76 from that at 78 cm⁻¹ (67% K and 29% Cl).", "The lowest optical vibration's kinetic energy is 63% Cl and 37% K, and the highest one's 100% Cl.", "The lowest frequency is too near zero to tell whether the crystal would distort, since for such a vibration a real one under 21 cm⁻¹ can't be told from an imaginary one.", "By site, the lowest vibration's kinetic energy is 37% K, 33% Cl2 and 30% Cl1.", "With so narrow a gap the electronic permittivity can be far off.", "The structure's symmetry forbids piezoelectricity.", "The remaining notes are on the crystal's structure and ground state.", "The magnetic order is undecided, since the lowest states are too close to rank with confidence.", "A distortion to a lower symmetry strains the crystal by up to 0.5% and shifts atoms by up to 0.01 Å, which is averaged out in the structure that is given."]}, "run_times": {"this_property": ["PBEsol+U single point, 4 runs (18 atoms, spin-polarised): from 16 s (18 k-points, light settings) to 27 s (24 k-points) on 4 vCPUs (AMD EPYC), summing to 83 s.", "PBEsol+U search for the lowest filling of the orbitals, 2 runs (18 atoms, 8 k-points, spin-polarised, light settings): 14 s to 5.4 min each on 4 vCPUs (AMD EPYC).", "PBEsol+U relaxation, 2 runs (18 atoms, spin-polarised): 18 s (90 k-points, 2 steps) and 21 s (24 k-points, 7 steps) on 16 vCPUs (AMD EPYC).", "PBEsol+U single point with band energies, 2 runs (18 atoms, 90 k-points, spin-polarised): 14 s (bands at 9 k-points) and 22 s (bands at 44 k-points) on 16 vCPUs (AMD EPYC).", "PBEsol+U DFPT Γ-point phonons, permittivity and Born charges with their ground state (18 atoms, 75 k-points, 144-point k-mesh for the field's response in a reduced basis, spin-polarised): 26 min on 16 vCPUs (AMD EPYC).", "Together these used 7.8 vCPU-hours."]}}